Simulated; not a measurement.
{"formula": "YNiC", "space_group": "P4_2/mmc", "property": "orbital make-up of the electronic states", "method": {"name": "r²SCAN, with Löwdin's projections of the states", "program": "our DFT code", "known_error": "In our tests on 61 crystals, our DFT code and VASP agreed within 0.05 eV on a centre and 1 point on a share nine times in ten, but another choice of orbitals often changes a share by 10 to 60% of itself, and typically moves a centre by 0.1 eV, or by 0.3 for an early metal's d and 0.7 for a metal's p."}, "notes": ["Our DFT code projects the states on free atoms' orbitals, made orthogonal by Löwdin's method, and our own script averages over energy, so counts and shares are approximate.", "A shell's centre is the mean energy of the middle 80% of its filled states, over all its element's atoms, and its marks are the means around their 10% and 90% points. Its count includes its share of the bonds, so a formally empty shell has one too.", "Energies are from the Fermi level, and states are counted down to −12 eV, or −17 for Y 4d and C 2p. A shell may have gaps between its marks, so its centre is a mean and needn't be a level. Weight in a distant band can pull a mark far out, and the centre too.", "Densities of states are of both spins, and are converged to about 5%, except beside narrow peaks and in dips. Those at the Fermi level are averaged over about 0.1 eV, so beside a steep edge they take in its tail.", "The rest of the states lies in shells that aren't named, such as most elements' outer s, or in no orbital, as between the atoms. Most metals' empty p shells aren't projected on, so their neighbours' counts and shares take in part of that weight.", "The d shell of Y is wide enough to take in part of the neighbours' states, so its weight in the filled states and at the Fermi level can be too high."], "structure": {"cell": {"a": 3.612, "c": 6.947}, "sites": [["Y", "2e", 0, 0, 0.25], ["Ni", "2b", 0.5, 0.5, 0], ["C", "2c", 0, 0.5, 0]], "relaxed_in": "r²SCAN", "starting_structure": "a calculated one, made by putting other elements into a structure from the Materials Project or the Crystallography Open Database and relaxing it with the learned potential PET-OMat"}, "values": {"filled_shells": {"Y 4d": {"electrons_per_atom": 2.0, "centre_eV": null, "lower_mark_eV": null, "upper_mark_eV": -0.7}, "Ni 3d": {"electrons_per_atom": 8.7, "centre_eV": -2.41, "lower_mark_eV": -4.4, "upper_mark_eV": -1.2}, "C 2p": {"electrons_per_atom": 3.5, "centre_eV": -3.46, "lower_mark_eV": -5.3, "upper_mark_eV": -1.2}}, "states_at_the_fermi_level_per_eV_per_atom": 0.36, "mean_states_per_eV_per_atom_in_ranges_from_the_fermi_level": {"−1.5 to 0 eV": 0.57, "−0.3 to 0 eV": 0.31, "0 to 0.3 eV": 0.38, "0 to 1.5 eV": 0.51}, "shares_at_the_fermi_level_percent": {"Ni 3d": 46, "C 2p": 26, "Y 4d": 22, "the rest": 5}, "states_at_the_fermi_level_per_eV_per_atom_of_its_element": {"Y 4d": 0.24, "Ni 3d": 0.49, "C 2p": 0.28}}, "ground_state": {"method": "r²SCAN", "program": "our DFT code", "energy_above_hull_meV_per_atom": 0, "magnetic_order": "none"}, "notes_on_the_results": {"notes": ["Part of Y 4d lies far down, among the s bands, which pull its lower mark down to −8.8 eV, and can pull its centre too, which comes out at −3.03 eV, so neither is given as a value.", "Within 1.5 eV of the Fermi level the density of states, per eV and atom and averaged over about 0.1 eV, is highest (1.19) at −1.45 eV. Within 1.5 eV of the Fermi level it is lowest (0.28) at −0.25 eV."]}, "run_times": {"this_property": ["Our DFT code, r²SCAN single point with density of states (6 atoms, 500 k-points, 3,240-point k-mesh for the density of states): 28 s on 4 vCPUs (AMD EPYC)."]}}